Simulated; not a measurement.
{"formula": "CuSO4·5H2O", "space_group": "P-1", "property": "the gap and the moments in HISS, a hybrid with two range separations", "method": {"name": "a middle-range hybrid, starting from the crystal as relaxed in r²SCAN+rVV10", "program": "dft", "run_in": "HISS", "in_general": "HISS has exact exchange only at middle range (Lucero et al., 2012). Spin–orbit coupling and zero-point motion are left out. Allowing for those, in our tests it usually beat HSE06 in main-group semiconductors above 1.5 eV (tetrahedral ones mostly within 0.3), copper and silver halides, and wide-gap ionic crystals, though there it stays too narrow. Narrower gaps were too wide, and transition-metal oxides' by up to 3 eV. The DFT code gives the levels and the moments, and our own scripts find the band edges among them.", "caveats": ["The authors of HISS fitted its three parameters partly to the band gaps of a small set of solids, and this crystal may have been among them."]}, "notes": ["The DFT code calculated the crystal as relaxed in r²SCAN+rVV10, with no atom moved and in its magnetic order, in HISS, which has exact exchange only at middle range, on PBE: at most 36%, where two electrons are 0.8 Å apart, and none where they meet or are far apart."], "values": {"band_gap_by_HISS_in_eV": 5.86, "excess_of_the_least_direct_gap_over_the_band_gap_by_HISS_in_eV": 0.01}, "structure": {"cell": {"a": 5.948, "b": 6.005, "c": 10.464, "alpha": 77.26, "beta": 82.44, "gamma": 72.66}, "sites": [["Cu", "1a", 0, 0, 0], ["Cu", "1g", 0, 0.5, 0.5], ["H", "2i", 0.0792, 0.1904, 0.7054], ["H", "2i", 0.1222, 0.3093, 0.0946], ["H", "2i", 0.16, 0.6358, 0.8835], ["H", "2i", 0.2237, 0.788, 0.5136], ["H", "2i", 0.24, 0.6039, 0.6489], ["H", "2i", 0.2988, 0.9026, 0.3063], ["H", "2i", 0.3293, 0.1703, 0.6247], ["H", "2i", 0.333, 0.0974, 0.3737], ["H", "2i", 0.3391, 0.1824, 0.8735], ["H", "2i", 0.4267, 0.8942, 0.8896], ["S", "2i", 0.3813, 0.5109, 0.216], ["O", "2i", 0.0165, 0.7329, 0.9242], ["O", "2i", 0.1356, 0.6929, 0.5789], ["O", "2i", 0.1572, 0.2052, 0.6173], ["O", "2i", 0.2106, 0.7491, 0.1874], ["O", "2i", 0.2909, 0.0345, 0.8967], ["O", "2i", 0.3388, 0.3949, 0.3531], ["O", "2i", 0.3662, 0.3617, 0.1237], ["O", "2i", 0.3699, 0.9248, 0.3797], ["O", "2i", 0.3747, 0.4585, 0.8008]], "relaxed_in": "r²SCAN+rVV10", "starting_structure": "a calculated one from the Materials Project"}, "notes_on_the_results": {"notes": ["Band gap (HISS): 5.86 eV, indirect, from the zone-boundary point k = (0, 0.5, 0.5) to the zone-boundary point k = (0.5, 0.5, 0.5). Both edges belong to the minority spin. The least direct gap within one spin is 5.87 eV, at the zone-boundary point k = (0, 0.5, 0.5). r²SCAN+rVV10's own gap is 1.59 eV, from the zone-boundary point k = (0, 0.5, 0.5) to the zone-boundary point k = (0.5, 0, 0), and its least direct gap within one spin is 1.61 eV. Here k is in the reciprocal axes of the conventional cell.", "Moments in HISS: Cu1 0.83 (0.77 before), Cu2 0.82 (0.74 before) μB, with a net moment of 1.00 μB per formula unit."]}, "run_times": {"this_calculation": ["HISS single point with band energies (42 atoms, 24 k-points, bands at 5 k-points, spin-polarised): 5.4 min on 16 vCPUs (AMD EPYC)."]}}